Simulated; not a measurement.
{"formula": "KSc5S8", "space_group": "C2/m", "property": "Bader charges", "method": {"name": "r²SCAN, with Bader's analysis of the density", "program": "our DFT code", "known_error": "In our tests on over 100 crystals, our DFT code's and VASP's mean charges of an element differed by 0.01 e in the median, and by about 0.3 e at most, in perchlorates, where our DFT code's match a calculation with all the electrons."}, "notes": ["Sites are numbered by element in the order of the structure's list, and are given only where an element's atoms differ by 0.05 e or more.", "A Bader charge is not an oxidation state: in a salt it's usually smaller, and in an alloy it also counts how the atoms share the space.", "Our own script averages the atoms' charges, and gives any maximum of the density on a bond between two like atoms of a non-metal or metalloid to those atoms.", "The remaining notes are on the crystal's structure and ground state.", "The gap in r²SCAN is typically 20 to 30% too narrow, by our tests."], "structure": {"cell": {"a": 19.142, "b": 3.733, "c": 9.166, "beta": 104.95}, "sites": [["K", "2a", 0, 0, 0], ["Sc", "2d", 0, 0.5, 0.5], ["Sc", "4i", 0.1555, 0, 0.4562], ["Sc", "4i", 0.2042, 0, 0.8414], ["S", "4i", 0.0784, 0, 0.6481], ["S", "4i", 0.2674, 0, 0.3503], ["S", "4i", 0.3313, 0, 0.0094], ["S", "4i", 0.4188, 0, 0.6883]], "relaxed_in": "r²SCAN", "starting_structure": "a calculated one from the Alexandria database"}, "values": {"mean_charges_e": {"K": 0.88, "Sc": 1.87, "S": -1.28}, "charges_of_unlike_sites_e": {"S1": -1.28, "S2": -1.34, "S3": -1.24, "S4": -1.27}, "mean_basin_volumes_Å3": {"K": 24.1, "Sc": 10.1, "S": 30.2}}, "ground_state": {"method": "r²SCAN", "program": "our DFT code", "energy_above_hull_meV_per_atom": 13, "magnetic_order": "none"}, "run_times": {"this_property": ["Our DFT code, r²SCAN single point with Bader charges (14 atoms, 144 k-points): 12 s on 16 vCPUs (Intel Xeon)."]}}